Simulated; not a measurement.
{"formula": "Ba2Sr2Pt", "space_group": "P4/mmm", "property": "Bader charges", "method": {"name": "r²SCAN, with Bader's analysis of the density", "program": "our DFT code", "known_error": "In our tests on over 100 crystals, our DFT code's and VASP's mean charges of an element differed by 0.01 e in the median, and by about 0.3 e at most, in perchlorates, where our DFT code's match a calculation with all the electrons."}, "notes": ["Sites are numbered by element in the order of the structure's list, and are given only where an element's atoms differ by 0.05 e or more.", "A Bader charge is not an oxidation state: in a salt it's usually smaller, and in an alloy it also counts how the atoms share the space.", "Our own script averages the atoms' charges, and gives any maximum of the density on a bond between two like atoms of a non-metal or metalloid to those atoms.", "Electrons between the atoms, as in an electride, count as an atom's unless the density has a maximum there.", "The values leave out spin–orbit coupling."], "values": {"mean_charges_e": {"Ba": 0.88, "Sr": 0.12, "Pt": -2.01}, "charges_of_unlike_sites_e": {"Sr1": 0.92, "Sr2": -0.68}, "mean_basin_volumes_Å3": {"Ba": 40.3, "Sr": 57.5, "Pt": 48.2}}, "structure": {"cell": {"a": 6.301, "c": 6.142}, "sites": [["Ba", "2e", 0, 0.5, 0.5], ["Sr", "1a", 0, 0, 0], ["Sr", "1c", 0.5, 0.5, 0], ["Pt", "1b", 0, 0, 0.5]], "relaxed_in": "r²SCAN", "starting_structure": "a calculated one from the Alexandria database"}, "ground_state": {"method": "r²SCAN", "program": "our DFT code", "energy_above_hull_meV_per_atom": 35, "magnetic_order": "none"}, "notes_on_the_results": {"notes": ["The remaining notes are on the crystal's structure and ground state.", "Another structure of this formula, one from Alexandria in space group C2/m, lies 24 meV per atom below the crystal."]}, "run_times": {"this_property": ["Our DFT code, r²SCAN single point with Bader charges (5 atoms, 360 k-points): 17 s on 4 vCPUs (Intel Xeon)."]}}